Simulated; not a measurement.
{"formula": "SrPdAu11", "space_group": "C2/m", "property": "orbital make-up of the electronic states", "method": {"name": "r²SCAN, with Löwdin's projections of the states", "program": "our DFT code", "known_error": "In our tests on 61 crystals, our DFT code and VASP agreed within 0.05 eV on a centre and 1 point on a share nine times in ten, but another choice of orbitals often changes a share by 10 to 60% of itself, and typically moves a centre by 0.1 eV, or by 0.3 for an early metal's d and 0.7 for a metal's p."}, "notes": ["Our DFT code projects the states on free atoms' orbitals, made orthogonal by Löwdin's method, and our own script averages over energy, so counts and shares are approximate.", "A shell's centre is the mean energy of the middle 80% of its filled states, over all its element's atoms, and its marks are the means around their 10% and 90% points. Its count includes its share of the bonds, so a formally empty shell has one too.", "Energies are from the Fermi level, and states are counted down to −12 eV. A shell may have gaps between its marks, so its centre is a mean and needn't be a level. Weight in a distant band can pull a mark far out, and the centre too.", "Densities of states are of both spins, and are converged to about 5%, except beside narrow peaks and in dips. Those at the Fermi level are averaged over about 0.1 eV, so beside a steep edge they take in its tail.", "The empty d shell of Sr is projected on for the shares, and not for the counts.", "The d shell of Sr is wide enough to take in part of the neighbours' states, so its weight at the Fermi level can be too high.", "These states are calculated without spin–orbit coupling, which would split Au 5d."], "caution": "Some of these results are doubtful; see the notes after them.", "structure": {"cell": {"a": 5.682, "b": 13.343, "c": 7.106, "beta": 112.26}, "sites": [["Sr", "2a", 0, 0, 0], ["Pd", "2c", 0, 0, 0.5], ["Au", "2d", 0, 0.5, 0.5], ["Au", "4e", 0.25, 0.25, 0], ["Au", "8j", 0.1103, 0.392, 0.2183], ["Au", "8j", 0.1571, 0.1722, 0.3523]], "relaxed_in": "r²SCAN", "starting_structure": "a calculated one from the Alexandria database"}, "values": {"filled_shells": {"Pd 4d": {"electrons_per_atom": 9.5, "centre_eV": -2.5, "lower_mark_eV": -5.2, "upper_mark_eV": -1.2}, "Au 5d": {"electrons_per_atom": 9.8, "centre_eV": -4.16, "lower_mark_eV": -6.1, "upper_mark_eV": -2.3}}, "states_at_the_fermi_level_per_eV_per_atom": 0.27, "mean_states_per_eV_per_atom_in_ranges_from_the_fermi_level": {"−1.5 to 0 eV": 0.4, "−0.3 to 0 eV": 0.28, "0 to 0.3 eV": 0.25, "0 to 1.5 eV": 0.27}, "shares_at_the_fermi_level_percent": {"Au 5d": 25, "Pd 4d": 9, "Sr 4d": 7, "the rest": 59}, "states_at_the_fermi_level_per_eV_per_atom_of_its_element": {"Sr 4d": 0.24, "Pd 4d": 0.31, "Au 5d": 0.08}}, "ground_state": {"method": "r²SCAN", "program": "our DFT code", "energy_above_hull_meV_per_atom": 12, "magnetic_order": "none"}, "notes_on_the_results": {"notes": ["Within 1.5 eV of the Fermi level the density of states, per eV and atom and averaged over about 0.1 eV, is highest (0.86) at the lower end of that range. Within 1.5 eV of the Fermi level it is lowest (0.23) at +0.25 eV.", "The rest of the states lies in shells that aren't named, such as most elements' outer s, or in no orbital, as between the atoms. At the Fermi level it is so large that the named shells are a poor description. Most metals' empty p shells aren't projected on, so their neighbours' counts and shares take in part of that weight."]}, "run_times": {"this_property": ["Our DFT code, r²SCAN single point with density of states, 2 runs (13 atoms, 294 k-points, 1,960-point k-mesh for the density of states): 78 s to 2.6 min each on 16 vCPUs.", "Of these, the runs added for the analysis of the shells (methods run: r²SCAN) used 42 vCPU-minutes.", "Of these, the runs added for the analysis of the Fermi level (methods run: r²SCAN) used 21 vCPU-minutes.", "A calculation may also rest on runs that weren't added for it."]}}